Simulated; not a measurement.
{"formula": "Hg2V3Cl8", "space_group": "C2/m", "property": "magnetic ground state among collinear orders", "method": {"name": "r²SCAN+U+rVV10 (U = 1 eV on V)", "program": "dft", "known_error": "On oxides and halides with a U in our tests, it told rightly whether a magnet has a net moment or is an antiferromagnet in 158 of 184, missed measured ordered moments by 0.3 μB on average, and gave an order to 10 of 11 that really have none. Its competing phases and elements may have used any of our builds. Put on one zero, their energies agreed within 0.13 meV per atom in nine of ten, but about one magnetic run in fifty ended in another state."}, "notes": ["The moments are spins alone, and a site's is that within a sphere whose radius is about 0.4 of its atom's shortest bond.", "A label such as V1 counts that element's sites, in the structure's order.", "The values with spin–orbit coupling rest on a further run, with no atom moved and the spins started along c. All the others leave it out.", "The polarisation is averaged over about 0.1 eV.", "Moments that are too large can reverse the polarisation's sign, as they do in iron."], "caution": "Some of these results are doubtful; see the notes after them.", "structure": {"cell": {"a": 18.929, "b": 6.773, "c": 6.184, "beta": 114.44}, "sites": [["Hg", "4i", 0.2479, 0, 0.9926], ["V", "2a", 0, 0, 0], ["V", "4h", 0, 0.2679, 0.5], ["Cl", "4i", 0.0796, 0, 0.4337], ["Cl", "4i", 0.4115, 0, 0.5371], ["Cl", "8j", 0.0763, 0.245, 0.9291]], "relaxed_in": "r²SCAN+U+rVV10 (U = 1 eV on V)", "starting_structure": "a calculated one from the Alexandria database"}, "values": {"magnetic_order": "ferromagnetic", "kind_of_order_is_decided_in_this_method": false, "net_moment_μB_per_formula_unit": 7.12, "magnetisation_T": 0.23, "site_moments_μB": {"Hg": -0.06, "V1": 1.86, "V2": 2.15}, "spin_polarisation_at_fermi_level_percent": 71, "with_spin_orbit": {"sizes_of_spin_moments_μB": {"V": {"from": 1.87, "to": 2.16}}, "net_spin_moment_μB_per_formula_unit": 7.27}, "without_it_on_the_same_k_points": {"sizes_of_spin_moments_μB": {"V": {"from": 1.87, "to": 2.16}}, "net_spin_moment_μB_per_formula_unit": 7.28}, "list_of_orders": [{"order": "parallel spins", "energy_meV_per_magnetic_atom": 0}, {"order": "spins opposed in none of the V2–V2 pairs at 3.14 Å, none of the V1–V2 pairs at 3.58 Å, none of the V2–V2 pairs at 3.63 Å and all of the V1–V2 pairs at 8.80 Å", "energy_meV_per_magnetic_atom": 1.6}, {"order": "spins opposed in none of the V2–V2 pairs at 3.14 Å, half of the V1–V2 pairs at 3.58 Å, none of the V2–V2 pairs at 3.63 Å and half of the V1–V2 pairs at 8.80 Å", "energy_meV_per_magnetic_atom": 7.0}, {"order": "spins opposed in all of the V2–V2 pairs at 3.14 Å, half of the V1–V2 pairs at 3.58 Å, all of the V2–V2 pairs at 3.63 Å and half of the V1–V2 pairs at 8.80 Å", "energy_meV_per_magnetic_atom": 28}]}, "ground_state": {"method": "r²SCAN+U+rVV10", "program": "dft", "energy_above_hull_meV_per_atom": 118}, "notes_on_the_results": {"notes": ["By their coarse meshes of k-points, the list's energies can be several meV off.", "The crystal's relaxation moved far from the starting structure.", "The magnetic order is undecided, since the lowest states are too close to rank with confidence. One of them has opposed spins and no net moment, and the values are for another.", "This is the lowest state found from 19 collinear starts. The list's distances and energies, per V, are from rougher runs with fewer k-points, on the structure relaxed from parallel spins. With the two compared states relaxed and with the full k-points, the best other state lies 1.7 meV per V higher. The list leaves out further states, from +7.2 up.", "The electrons with a U may settle in several states, and this is the lowest that a search found in this cell.", "It isn't a half-metal: the minority spin has a gap of 1.61 eV, but the Fermi level lies 0.13 eV below it.", "The crystal comes out as a metal with its U, which suits insulators: a U favours moments, and an order of charges or orbitals that would open a gap can be missed."]}}